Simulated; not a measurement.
{"formula": "IrPt3Ge4", "space_group": "Pm", "property": "Bader charges", "method": {"name": "r²SCAN, with Bader's analysis of the density", "program": "our DFT code", "known_error": "In our tests on over 100 crystals, our DFT code's and VASP's mean charges of an element differed by 0.01 e in the median, and by about 0.3 e at most, in perchlorates, where our DFT code's match a calculation with all the electrons."}, "notes": ["A Bader charge is not an oxidation state: in a salt it's usually smaller, and in an alloy it also counts how the atoms share the space.", "Our own script averages the atoms' charges, and gives any maximum of the density on a bond between two like atoms of a non-metal or metalloid to those atoms.", "Electrons between the atoms, as in an electride, count as an atom's unless the density has a maximum there.", "The values leave out spin–orbit coupling."], "values": {"mean_charges_e": {"Ir": -0.63, "Pt": -0.63, "Ge": 0.63}, "mean_basin_volumes_Å3": {"Ir": 18.6, "Pt": 19.0, "Ge": 13.4}}, "structure": {"cell": {"a": 5.643, "b": 3.709, "c": 6.16, "beta": 90.23}, "sites": [["Ir", "1a", 0, 0, 0], ["Pt", "1a", 0.4981, 0, 0.109], ["Pt", "1b", 0.4919, 0.5, 0.4981], ["Pt", "1b", 0.9935, 0.5, 0.6119], ["Ge", "1a", 0.308, 0, 0.7198], ["Ge", "1a", 0.8166, 0, 0.3867], ["Ge", "1b", 0.1767, 0.5, 0.2136], ["Ge", "1b", 0.6929, 0.5, 0.8973]], "relaxed_in": "r²SCAN", "starting_structure": "a calculated one from the Open Quantum Materials Database"}, "ground_state": {"method": "r²SCAN", "program": "our DFT code", "energy_above_hull_meV_per_atom": 2, "magnetic_order": "none"}, "run_times": {"this_property": ["Our DFT code, r²SCAN single point with Bader charges (8 atoms, 700 k-points): 26 s on 16 vCPUs (AMD EPYC)."]}}